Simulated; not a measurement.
{"formula": "GaGeSe", "space_group": "R-3m", "property": "relaxed structure and formation energy", "method": {"name": "r²SCAN+rVV10", "program": "dft", "known_error": "On layered crystals in our tests, it missed measured formation enthalpies by 0.08 eV per atom and volumes by 1.9% on average. Its competing phases and elements may have used any of our builds. Put on one zero, their energies agreed within 0.13 meV per atom in nine of ten, but about one magnetic run in fifty ended in another state."}, "notes": ["The hull is built from a list of measured and predicted phases of these elements, in the same method. Most of those were relaxed by a learned potential and then loosely by DFT, which in a few left the potential's cell as it was.", "The formation energy is relative to α-Ga, diamond Ge and trigonal Se.", "Our list of phases has no other structure of this formula, so none was compared."], "caution": "Some of these results are doubtful; see the notes after them.", "values": {"formation_energy_eV_per_atom": -0.443, "energy_above_hull_meV_per_atom": 8, "cohesive_energy_eV_per_atom": 3.71, "band_gap_eV": 0.64, "gap_is_direct": true, "least_direct_gap_eV": 0.64, "density_g_per_cm3": 5.09, "volume_Å3_per_atom": 24.07, "magnetic_order": "none", "dimensions_of_bonding": 2, "is_polar": false, "nearest_neighbours_Å": {"Ge–Ge": 2.39, "Ga–Ge": 2.42, "Ga–Se": 2.49}, "neighbours": {"Ga": "1 Ge at 2.42 Å and 3 Se at 2.49 Å [GaGeSe₃ tetrahedron, angles 102 to 116°]", "Ge": "3 Ge at 2.39 Å and 1 Ga at 2.42 Å", "Se": "3 Ga at 2.49 Å [SeGa₃ trigonal pyramid]"}, "shortest_distances_of_other_pairs_Å": {"Ga–Ga": 3.87}, "lowest_mixture_of_other_formulas": [{"formula": "GaSe", "space_group": "R3m", "share_of_atoms": 0.667, "formation_energy_eV_per_atom": -0.676, "structure_is_from": "the Materials Project"}, {"formula": "Ge", "share_of_atoms": 0.333}], "energy_above_that_mixture_meV_per_atom": 8}, "structure": {"cell": {"a": 3.865, "c": 33.489}, "sites": [["Ga", "6c", 0, 0, 0.2519], ["Ge", "6c", 0, 0, 0.1796], ["Se", "6c", 0, 0, 0.382]], "relaxed_in": "r²SCAN+rVV10", "before_relaxation": {"source": "a calculated one, made by putting other elements into a structure from the Materials Project or the Crystallography Open Database and relaxing it with the learned potential PET-OMat", "space_group": "R-3m", "cell": {"a": 3.932, "c": 36.337}, "sites": [["Ga", "6c", 0, 0, 0.2466], ["Ge", "6c", 0, 0, 0.1786], ["Se", "6c", 0, 0, 0.3892]]}}, "notes_on_the_results": {"notes": ["DFT reaches this structure both by itself and after a learned potential has taken the relaxation's first steps. No distortion of lower symmetry was looked for, except any that an order of spins or orbitals brings, so the crystal may be unstable against one.", "With a gap as narrow as this crystal's, r²SCAN+rVV10 can put the wrong valley lowest, as it does in Ge.", "Through its 3 Se, Ga shares corners with 6 Ga (Ga–Se–Ga 102°). That count leaves out Ge.", "The strongest bonds, judged by their lengths, form layers, and the shortest contact between those is Se–Se at 3.95 Å.", "No moments survive from a start with parallel spins.", "The band gap is direct, at the zone-boundary point k = (0, 0, 1.5). Here k is in the reciprocal axes of the conventional cell.", "At its size, the gap in r²SCAN+rVV10 is typically 20 to 40% too narrow, by our tests, and can be under half the real one."]}, "run_times": {"relaxation_and_ground_state": ["r²SCAN+rVV10 single point, 2 runs (6 atoms, 100 k-points, spin-polarised): 8 to 9 s each on 4 vCPUs (AMD EPYC).", "r²SCAN+rVV10 relaxation, 3 runs (6 atoms): from 11 s (49 k-points, 5 steps) to 20 s (100 k-points, 7 steps) on 4 vCPUs (AMD EPYC), summing to 46 s.", "r²SCAN+rVV10 relaxation (6 atoms, 338 k-points, 2 steps): 6 s on 16 vCPUs (AMD EPYC).", "r²SCAN+rVV10 single point with band energies, 2 runs (6 atoms, 169 k-points): 5 s (bands at 3 k-points) and 16 s (bands at 88 k-points) on 4 vCPUs (AMD EPYC).", "Together these used 7.2 vCPU-minutes."]}}